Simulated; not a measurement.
{"formula": "Ca2Au5Si", "space_group": "I4mm", "property": "electric field gradients and quadrupole couplings", "method": {"name": "r²SCAN", "program": "dft", "known_error": "These runs use's own PAW data, which differ from the ground state's."}, "notes": ["The gradients are for atoms at rest. Vzz is the tensor's principal value of largest size. A coupling is the size of eQVzz/h, for the isotope's tabulated quadrupole moment Q (Stone, IAEA, INDC(NDS)-0833, 2021). A site's number counts its element's sites in the structure's order.", "Spin–orbit coupling is left out, which can move the gradients at and beside Au. In our tests it moved some heavy elements' by next to nothing, and Bi's in Bi₂Se₃ by over half."], "caution": "Some of these results are doubtful; see the notes after them.", "values": {"sites": {"Ca": {"Vzz_1e21_V_per_m2": 3.08, "asymmetry": 0.41, "isotope": "43Ca", "quadrupole_coupling_size_MHz": 3.04, "highest_NQR_line_MHz": 0.64}, "Au1": {"Vzz_1e21_V_per_m2": -11.9, "asymmetry": 0.0, "Vzz_axis": "along c (towards a neighbouring Si)", "isotope": "197Au", "quadrupole_coupling_size_MHz": 157, "highest_NQR_line_MHz": 78.7}, "Au2": {"Vzz_1e21_V_per_m2": -28.0, "asymmetry": 0.87, "Vzz_axis": "towards a neighbouring Si", "isotope": "197Au", "quadrupole_coupling_size_MHz": 371, "highest_NQR_line_MHz": 207}, "Si": {"Vzz_1e21_V_per_m2": 0.48, "asymmetry": 0.0}}}, "structure": {"cell": {"a": 6.154, "c": 9.808}, "sites": [["Ca", "4b", 0, 0.5, 0], ["Au", "2a", 0, 0, 0.0816], ["Au", "8c", 0.2405, 0.2405, 0.2594], ["Si", "2a", 0, 0, 0.845]], "relaxed_in": "r²SCAN", "starting_structure": "a calculated one from the Alexandria database"}, "ground_state": {"method": "r²SCAN", "program": "dft", "energy_above_hull_meV_per_atom": 104, "magnetic_order": "none"}, "notes_on_the_results": {"notes": ["By Löwdin's projections in the DFT code, Au1's d orbitals hold 9.62 electrons, and dxy + dx²−y² − (dxz + dyz)/2 − dz² is +0.09, with z along the axis of Vzz; Au2's d orbitals hold 9.70 electrons, and dxy + dx²−y² − (dxz + dyz)/2 − dz² is +0.10, with z along the axis of Vzz. These counts move charge from anions to cations, so they compare only between sites with like neighbours, and to about 0.03 electron. A positive imbalance makes Vzz more positive, but uneven p orbitals, which aren't counted, often outweigh it.", "The gradient at Au1 and Au2 is less sure than the known error says. Those of linear gold(I) were 11 to 38% too small, and those of square-planar gold(III) up to 1.9 mm/s off, most of all where the measured one is near zero.", "At Ca and Si, a coarser mesh of k-points may change the gradient by up to a quarter, or by 0.04 × 10²¹ V/m² where it is small.", "Where the asymmetry is near 1, Vzz's sign and axis say little."]}, "run_times": {"this_property": ["r²SCAN single point with electric field gradients (8 atoms, 2,400 k-points): 88 s on 4 vCPUs (Intel Xeon).", "r²SCAN single point with electric field gradients on a coarser k-mesh as a check (8 atoms, 1,024 k-points): 2.7 min on 4 vCPUs (Intel Xeon).", "r²SCAN single point (8 atoms, 8×8×8 k-mesh): 23 s on 4 vCPUs (AMD EPYC).", "Together these used 18 vCPU-minutes."]}}